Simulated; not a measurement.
{"formula": "ZnCo2O4", "space_group": "Fd-3m", "property": "relaxed structure and ground state", "method": {"name": "vdW-DF3-opt2", "program": "VASP 6.6.1", "in_general": "The crystal is relaxed with density functional theory in VASP, a plane-wave PAW code, using vdW-DF3-opt2, a nonlocal van der Waals functional, with spin. DFT starts from a learned potential's guess (PET-MAD or PET-OMat) where that lies near the starting structure, and from the starting structure too where the guess goes far. A few collinear magnetic orders are tried wherever a moment survives, and the relaxation keeps the starting symmetry unless such an order lowers it. All this is at 0 K, for perfectly ordered crystals, without zero-point energy, spin–orbit coupling or a Hubbard U. VASP gives the energies, forces and stresses, and our own optimiser moves the atoms and the cell, with the stress corrected for the finite cutoff."}, "structure": {"origin_choice": 2, "cell": {"a": 8.09}, "sites": [["Zn", "8a", 0.125, 0.125, 0.125], ["Co", "16d", 0.5, 0.5, 0.5], ["O", "32e", 0.2645, 0.2645, 0.2645]], "relaxed_in": "vdW-DF3-opt2", "starting_structure": "a calculated one from the Materials Project", "before_relaxation": {"space_group": "Fd-3m", "origin_choice": 2, "cell": {"a": 8.067}, "sites": [["Zn", "8a", 0.125, 0.125, 0.125], ["Co", "16d", 0.5, 0.5, 0.5], ["O", "32e", 0.2641, 0.2641, 0.2641]]}}, "values": {"volume_Å3_per_atom": 9.46, "density_g_per_cm3": 6.2, "formation_energy_eV_per_atom": -1.405, "band_gap_eV": 0.8, "least_direct_gap_eV": 0.8, "magnetic_order": "none"}, "notes_on_the_results": {"notes": ["Relaxed ZnCo₂O₄: space group Fd-3m, 14 atoms in the primitive cell, 9.46 Å³ per atom, 6.20 g/cm³", "Neighbours: Zn has 4 O at 1.96 Å [ZnO₄ tetrahedron]. Co has 6 O at 1.91 Å [CoO₆ octahedron, angles 83 to 97°]. O has 3 Co at 1.91 Å and 1 Zn at 1.96 Å. The shortest Co–Co distance is 2.86 Å, Zn–Co 3.35 Å and Zn–Zn 3.50 Å.", "Formation energy: −1.405 eV per atom, from hcp Zn (space group P6_3/mmc), ferromagnetic hcp Co (space group P6_3/mmc) and O₂ molecules.", "Magnetism: no moments. No lower state came from starting with parallel or opposed spins.", "Band gap (vdW-DF3-opt2): 0.80 eV, direct, at a point near k = (0.92, 0, 0). Here k is in the reciprocal axes of the conventional cell."]}, "run_times": {"this_calculation": ["VASP, vdW-DF3-opt2 single point, 7 runs (14 atoms): from 31 s (4×4×4 k-mesh, light settings) to 4.5 min (5×5×5 k-mesh, spin-polarised, light settings) on 16 vCPUs, summing to 15 min.", "VASP, vdW-DF3-opt2 single point, 2 runs (28 atoms, 54 k-points, spin-polarised, light settings): 7.1 to 29 min each on 32 vCPUs (AMD EPYC).", "The learned potential PET-OMat, finite-difference Hessian to precondition DFT's relaxation (14 atoms): 21 s on 4 vCPUs (AMD EPYC).", "VASP, vdW-DF3-opt2 relaxation (14 atoms, 4×4×4 k-mesh, 3 steps): 2.3 min on 16 vCPUs (Intel Xeon).", "VASP, vdW-DF3-opt2 single point with band energies (14 atoms, 6×6×6 k-mesh, bands at 56 k-points): 4.3 min on 16 vCPUs (AMD EPYC).", "Together these used 25 vCPU-hours."]}}